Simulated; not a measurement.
{"formula": "BaZrF6", "space_group": "Cmme", "property": "surface energy and band edges", "of": {"face": "(1 1 0)", "termination": "2 F, with F at 0.73 Å beneath it as cut"}, "method": {"name": "r²SCAN on a slab, with HSE06 for the band edges that are marked so", "program": "dft", "known_error": "In our tests on ten faces, ionisation energies were on average 0.4 eV off in HSE06 and 0.8 in r²SCAN, and up to 1.1 and 1.7 too low (MgO), and seven faces' affinities 0.3 and 0.4 eV off on average, and up to 0.9 and 1.2; the surface energy is untested."}, "notes": ["The band edges are the crystal's own, and leave out the face's states in the gap.", "The cut breaks 10.6 Ba–F (2.67 to 2.93 Å) and 5.3 Zr–F (2.23 Å) bonds per nm², for the two new faces together.", "The slab is bare and stoichiometric. A learned potential (PET-OMat) chose its cut and starting positions, from which r²SCAN relaxed it, with its middle held. A reconstruction may have been missed.", "The remaining notes are on the crystal's structure and ground state.", "A real form can lie above another if it is made at high pressure or temperature. DFT can also misrank two forms, as r²SCAN puts rutile above anatase, and hcp Co above bcc.", "The gap of a halide in r²SCAN is typically 25 to 35% too narrow, by our tests."], "caution": "Some of these results are doubtful; see the notes after them.", "values": {"surface_energy_J_per_m2": 0.38, "ionisation_energy_eV": 9.09, "electron_affinity_eV": 1.9, "ionisation_energy_hse06_eV": 10.19, "electron_affinity_hse06_eV": 1.47, "gap_at_face_eV": 6.9, "filled_surface_states_above_valence_top_eV": 0.3, "tensile_surface_stress_averaged_over_directions_N_per_m": 1.4, "outer_atoms_move_out_from_slab_middle_A": {"F": 0.0}}, "structure": {"cell": {"a": 7.626, "b": 11.514, "c": 5.464}, "sites": [["Ba", "4g", 0, 0.25, 0.4377], ["Zr", "4a", 0.25, 0, 0], ["F", "8m", 0, 0.0658, 0.1586], ["F", "16o", 0.1924, 0.1265, 0.7518]], "relaxed_in": "r²SCAN", "starting_structure": "a measured one from the Crystallography Open Database", "slab": {"atoms": 48, "thickness_A": 19.1, "surface_cell": {"a": 5.46, "b": 6.91, "gamma": 90.0}}}, "ground_state": {"method": "r²SCAN", "program": "dft", "energy_above_hull_meV_per_atom": 9, "magnetic_order": "none"}, "notes_on_the_results": {"notes": ["The gap is wider than any in our tests, so the band edges may be off by more than in those.", "The remaining notes are on the crystal's structure and ground state.", "The crystal lies 9 meV per atom above another structure of this formula, a measured one (COD 2106543) in space group P2_1/c."]}, "run_times": {"this_property": ["The learned potential PET-OMat, first guess at the structure, which DFT may not use (16 atoms): 8 s on 4 vCPUs (Intel Xeon).", "The learned potential PET-OMat, screening and relaxations of candidate slabs, 3 runs (at most 128 atoms): from 51 s (1 face) to 9.1 min (13 faces) on 16 vCPUs (AMD EPYC), summing to 12 min.", "r²SCAN relaxation in a fixed cell, 6 runs (cell with vacuum): from 31 s (48 atoms, 6 k-points, 9 steps) to 79 s (80 atoms, 6 k-points, 8 steps) on 16 vCPUs (Intel Xeon), summing to 4.7 min.", "r²SCAN single point, 8 runs (cell with vacuum): from 9 s (48 atoms, 4 k-points) to 50 s (96 atoms, 9 k-points) on 16 vCPUs, summing to 3.0 min.", "r²SCAN single point, 2 runs (cell with vacuum): 14 s (32 atoms, 6 k-points) and 39 s (64 atoms, 9 k-points) on 4 vCPUs (AMD EPYC).", "r²SCAN single point, 3 runs (16 atoms): from 8 s (54 k-points) to 16 s (48 k-points) on 4 vCPUs, summing to 36 s.", "r²SCAN single point with band energies, 3 runs (cell with vacuum): from 42 s (48 atoms, 12 k-points, bands at 29 k-points) to 3.2 min (80 atoms, 9 k-points, bands at 20 k-points) on 16 vCPUs, summing to 5.2 min.", "r²SCAN single point with band energies (16 atoms, 36 k-points, bands at 1 k-point): 12 s on 4 vCPUs (Intel Xeon).", "HSE06 single point with band energies (16 atoms, 36 k-points, bands at 3 k-points): 11 s on 16 vCPUs (AMD EPYC).", "HSE06 single point, 3 runs (cell with vacuum): from 44 s (32 atoms, 6 k-points) to 95 s (64 atoms, 4 k-points) on 16 vCPUs (Intel Xeon), summing to 3.9 min.", "r²SCAN relaxation in a fixed cell (64 atoms, 4 k-points, cell with vacuum, 5 steps): 3.1 min on 4 vCPUs (AMD EPYC 7R43).", "Together these used 8.1 vCPU-hours.", "These runs were for 4 cuts of its faces together."]}}